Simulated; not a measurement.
{"formula": "Ba2UNbO6", "space_group": "C2/m", "property": "plasma frequency and Fermi velocity", "method": {"name": "r²SCAN+U (U = 1 eV on uranium)", "program": "The DFT code and BoltzTraP2 26.3.1", "known_error": "In our tests on 28 metals, its plasma frequencies missed the measured ones by 13% in the median and were mostly too high, most of all in the magnets Fe and FeSn, at 1.7 and 2.6 times the measured."}, "notes": ["BoltzTraP2 interpolated the bands from 366 irreducible k-points. The sums over the Fermi surface are at 300 K, without spin–orbit coupling. The plasma frequency is Drude's, unscreened. All electrons are taken to have one mean free path λ, which isn't calculated. Correlations that make electrons heavier are left out.", "In reality an actinide's 5f bands are much changed by spin–orbit coupling and by correlation, which are left out, so these figures are only a rough guide wherever those bands reach the Fermi level.", "These figures depend on the U, and this method can leave a real Mott insulator metallic.", "These are the figures of the magnetic order that is given, and can change much with that order.", "The remaining notes are on the crystal's structure and ground state.", "The ground state's moments on uranium are the spins alone, without the orbital moments that spin–orbit coupling brings. The real moments on uranium, and their order, may be quite different, or they may vanish.", "r²SCAN+U can choose the wrong magnetic order, or give one to a crystal that really has none."], "caution": "The crystal's structure or ground state is in some doubt; see the notes after the results.", "structure": {"cell": {"a": 10.436, "b": 6.017, "c": 6.093, "beta": 125.15}, "sites": [["Ba", "4i", 0.2477, 0, 0.7439], ["U", "2a", 0, 0, 0], ["Nb", "2d", 0, 0.5, 0.5], ["O", "4i", 0.2613, 0, 0.2205], ["O", "8j", 0.0234, 0.2607, 0.2867]], "relaxed_in": "r²SCAN+U (U = 1 eV on uranium)", "starting_structure": "a calculated one, made by putting other elements into a structure from the Materials Project or the Crystallography Open Database and relaxing it with the learned potential PET-OMat"}, "values": {"plasma_frequency_eV": 1.86, "rms_fermi_velocity_1e5_m_per_s": 2.83, "resistivity_times_mean_free_path_1e-16_ohm_m2": 41.9, "lowest_plasma_frequency_eV": 1.27, "highest_plasma_frequency_eV": 2.13, "resistivity_times_mean_free_path_along_best_axis_1e-16_ohm_m2": 31.4, "resistivity_times_mean_free_path_along_worst_axis_1e-16_ohm_m2": 81.7, "spin_polarisation_of_current_percent": 100}, "ground_state": {"method": "r²SCAN+U", "program": "dft", "energy_above_hull_meV_per_atom": 51, "magnetic_order": "ferromagnetic"}, "notes_on_the_results": {"notes": ["The plasma frequency is 2.13 eV at 11° from a, 2.06 along b and 1.27 at 11° from the normal to the ab plane, with a root mean square of 1.86.", "The resistivity times λ is 31.4 × 10⁻¹⁶ Ω m² at 10° from a, 36.4 along b and 81.7 at 10° from the normal to the ab plane, with a harmonic mean of 41.9.", "The mean plasma frequency is 1.86 eV for the majority spin and 0.00 eV for the minority spin, which add in squares. In these sums the two spins have 0.26 and 0.00 states per eV and atom. With one relaxation time, the current's spin polarisation is 100%, in favour of the majority spin.", "The remaining notes are on the crystal's structure and ground state.", "The crystal comes out as a metal with its U, which suits insulators: a U favours moments, and an order of charges or orbitals that would open a gap can be missed."]}, "run_times": {"this_property": ["r²SCAN+U single point with band energies, 3 runs (10 atoms, 8×8×8 k-mesh, spin-polarised): from 30 s (bands at 150 k-points) to 72 s (bands at 320 k-points) on 16 vCPUs, summing to 2.2 min.", "BoltzTraP2, band interpolation and Boltzmann transport, 2 runs (10 atoms, 6 bands): 5 s (150 irreducible k-points) and 6 s (366 irreducible k-points) on 4 vCPUs (Intel Xeon).", "Together these used 36 vCPU-minutes."]}}